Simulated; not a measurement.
{"formula": "LaInS3", "space_group": "Pnma", "property": "point defect", "of": {"defect": "Cr on In's site"}, "method": {"name": "HSE06 supercell at one k-point, with the atoms held where r²SCAN left them after a search in PBEsol, and corrected for its size", "program": "VASP 6.6.1, with our DFT code for the band gap and the permittivities, and pydefect 0.10.1 for the correction", "known_error": "Twelve levels of V to Ni in five semiconductors, none an oxide or halide, lay 0.2 eV too near the valence band on average and up to 0.75."}, "notes": ["Charges from +3 to −1 were calculated, in a supercell of 80 atoms whose images lie 11.4 Å apart. There, at one mean-value k-point, away from Γ, VASP relaxed 29 defect structures with PBEsol, and then, with r²SCAN, the best at each charge that the defect held. A relaxation stops, often at its first step in the second functional, once it is predicted to gain under 4 meV more in the first or 8 meV in the second, and that gain is counted. One that runs out of steps may have up to 50 meV left. The size correction (after Kumagai and Oba) uses a static permittivity of 24 to 25 by axis.", "VASP then ran HSE06 on five of the defect's structures and on the perfect cell, with the atoms held. Those are the states that were stable in r²SCAN or might become so, with any other spin that lay lowest in PBEsol but that neither of the two could hold, and the hybrid hasn't tested any other charge. The valence-band top is the perfect cell's highest level, moved by r²SCAN's step from its k-point to the true top, and the gap of 1.8 eV is HSE06's by our DFT code.", "Where Cr has a partly filled d or f shell, its levels are less sure, since its structures and spins come from semilocal functionals, and a hybrid too can misplace such a shell. Much of the conduction-band bottom lies on La, whose 4f levels r²SCAN misplaces, so the defect's levels are less sure than usual.", "Only the nearest neighbours are listed, so longer bonds may be left out.", "The remaining notes are on the crystal's structure and ground state.", "The gap in r²SCAN is typically 20 to 30% too narrow, by our tests."], "values": {"host_band_gap_eV": 1.79, "stable_charges": [2, 0, -1], "transition_levels": [{"charges": "+2/0", "above_valence_band_eV": 0.68, "below_conduction_band_eV": 1.11}, {"charges": "0/-1", "above_valence_band_eV": 1.59, "below_conduction_band_eV": 0.2}]}, "structure": {"cell": {"a": 8.061, "b": 4.034, "c": 13.656}, "sites": [["La", "4c", 0.0942, 0.25, 0.1692], ["In", "4c", 0.3387, 0.25, 0.9414], ["S", "4c", 0.1824, 0.25, 0.783], ["S", "4c", 0.3491, 0.25, 0.5118], ["S", "4c", 0.4756, 0.25, 0.1151]], "relaxed_in": "r²SCAN", "starting_structure": "a calculated one from the Open Quantum Materials Database"}, "ground_state": {"method": "r²SCAN", "program": "our DFT code", "energy_above_hull_meV_per_atom": 20, "magnetic_order": "none"}, "notes_on_the_results": {"notes": ["As the Fermi level rises through the gap, the defect's charge goes from +2 to 0, then −1. (+2/0) lies 0.68 eV above the valence-band top and 1.11 eV below the conduction-band bottom. It takes more than one electron at once (negative U), and there the charge +1 lies 0.54 eV higher. (0/−1) lies 1.59 eV above the valence-band top and 0.20 eV below the conduction-band bottom.", "Counting from the valence-band top, the study from r²SCAN's energies, in the same gap, has (+2/0) at 0.60 eV.", "At a charge of +2, with three unpaired electrons and 91% of the atoms' spin on one Cr, it has 6 S at 2.40 to 2.51 Å, where In had 6 S at 2.50 to 2.70 Å, and two S have formed a bond of 2.09 Å. At a charge of 0, with three unpaired electrons and 90% of the atoms' spin on one Cr, it has 6 S at 2.40 to 2.53 Å, where In had 6 S at 2.50 to 2.70 Å. At a charge of −1, with four unpaired electrons and 95% of the atoms' spin on one Cr, it has 6 S at 2.40 to 2.67 Å, where In had 6 S at 2.50 to 2.70 Å.", "In HSE06 some of the charge is in a band at a charge of +3, so that state is left out."]}, "run_times": {"this_property": ["Our DFT code, r²SCAN single point (20 atoms, 24 k-points): 8 s on 4 vCPUs (AMD EPYC 9R45).", "Our DFT code, HSE06 single point with band energies (20 atoms, 32 k-points, bands at 2 k-points): 3.7 min on 32 vCPUs (Intel Xeon).", "Our DFT code, r²SCAN single point with band energies (20 atoms, 48 k-points, bands at 4 k-points): 32 s on 4 vCPUs (Intel Xeon Platinum 8488C).", "Our DFT code, r²SCAN DFPT Γ-point phonons, permittivity and Born charges with their ground state (20 atoms, 36 k-points, further k-points of its own for the field's response): 98 s on 16 vCPUs (AMD EPYC).", "pydefect, finite-size charge corrections, 36 runs: 2 to 3 s each on 4 vCPUs, summing to 89 s.", "Its runs, timed or not, include those on the perfect crystal, and the semilocal search for the defect's structures."]}}